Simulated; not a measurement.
{"material": "amorphous Ti₀.₉Al₀.₁O₁.₉₅ on monolayer MoS₂", "family": "amorphous insulators on monolayer channels", "design": {"channel": "MoS2", "host": "Ti", "guest": "Al", "share": 0.1, "nitrogen": 0}, "what": "one periodic stack of amorphous Ti₀.₉Al₀.₁O₁.₉₅ and monolayer MoS₂, with two interfaces", "formula": "Al4Mo12Ti36H8O82S24", "method": "A stack is periodic, with one perfect trigonal prismatic sheet of 12 formula units between the two faces of a film of the insulator. The film was melted and quenched alone by the learned potential PET-MAD, with every mass set to 25 u, and four hydrogens on each face, which extra anions balance (two H₂O in an oxide). Restraints kept it within 21 Å, the anions apart, and each hydrogen on an anion near its face. That potential, with D3's dispersion, laid the sheet on the film and set the stack's height. Then r²SCAN+rVV10 relaxed its atoms for up to about eight steps at Γ, and r²SCAN at one other k-point lined up the sheet and the film's middle by the potentials at their atoms. The insulator's edges are medians over 6 cells of the glass alone, which PET-MAD quenched and r²SCAN relaxed. They are from PBE0 with 1/ε∞ of exact exchange, in one snapshot of PET-MAD's zero-point and 300 K vibrations. The sheet is cut from the 2H crystal, as r²SCAN+rVV10 relaxes that. Its edges are the free sheet's in HSE06, each moved as spin–orbit coupling moves r²SCAN's. The code is our DFT code, but for the crystal, the spin–orbit shifts and the glass's ε∞, which are VASP's.", "check_against_measurements": {"summary": "This method failed its check, against 20 barriers for holes by photoemission on MoS₂ and WS₂ of one or more layers. A change of insulator was 1.31 eV off (root mean square), where 0.5 was allowed and predicting no change gives 1.28. The values were 1.0 eV off, and the worst, one each of TiO₂ and ZnO, 2.5 eV. Three changes of channel on silica were 0.95 eV off, against 0.57. Six conduction edges by internal photoemission were from 0.4 eV too low to 1.4 eV too high. These figures are from before hydrogen was tethered to the anions in the melt. The channel's gap, which the barrier for electrons subtracts, is unchecked, as are the density, the permittivity and the bonds.", "properties": {}}, "caveats": ["The barriers rest on the dipoles of the film's faces, which the potential and the assumed amount of hydrogen set, and the standard errors leave that out. The potential feels no long-range field, and nothing keeps a film unpolarised. So a stack's barriers are for the film's middle, between faces whose own can differ by 2 eV. An insulator that is grown on a sheet may meet it quite differently, and its screening of the sheet's gap isn't included.", "A stack has a gap if r²SCAN gives it over 0.3 eV at its one k-point. The others are averaged in, and the mean is unsound if they are the majority.", "By our own rule, a cell is partly crystallised if its cations' strongest Bragg peak is over half a perfect crystal's. Glassy ones have 0.15 to 0.4 of it, and some lie between.", "The hybrid's gaps of these glasses can miss those of real films by about 2 eV either way. Silica's is 9.9 eV against a measured 8.9 (Afanas'ev and Stesmans, 2000).", "The quick quench leaves defects in some films, such as molecules of water, or silicon with under four anions."], "against_photoemission": "This very pair wasn't compared. In the check's TiO₂ on monolayer MoS₂, the barrier for holes is within 0.1 eV of one group's measured value. In the check's TiO₂ on multilayer MoS₂, the barrier for holes is 2.49 eV above one group's measured value. Those two groups' measurements conflict by about 2.5 eV, once the calculated change with thickness is allowed for. This design may miss by another amount.", "this_stack": {"electron_barrier_ev": 0.237, "hole_barrier_ev": 2.426, "r2scan_gap_at_one_k_point_ev": 1.468}, "mean_of_all_stacks": {"electron_barrier_ev": 0.378, "hole_barrier_ev": 2.288, "percent_with_a_gap": 100.0}, "partly_crystallised": false, "strongest_bragg_peak_of_the_cations": 0.242, "closest_pair_across_without_hydrogen": {"atoms": "S–O", "angstrom": 2.77}, "hydrogens_on_no_anion": 0, "quench_ps": 14.7, "structure_from_learned_potential": {"lattice_angstrom": [[11.0, 0.0, 0.0], [-5.5, 9.526, 0.0], [0.0, 0.0, 24.565]], "sites_fractional": [["Mo", 0.1821, 0.6524, 0.0686], ["S", 0.8499, 0.3218, 0.0069], ["S", 0.8514, 0.3223, 0.1336], ["Mo", 0.3518, 0.9891, 0.0703], ["S", 0.016, 0.6545, 0.0061], ["S", 0.0186, 0.6554, 0.133], ["Mo", 0.1848, 0.1559, 0.0698], ["S", 0.8514, 0.8219, 0.0071], ["S", 0.8525, 0.8231, 0.1334], ["Mo", 0.3504, 0.4884, 0.0688], ["S", 0.0179, 0.1551, 0.0064], ["S", 0.018, 0.1564, 0.1332], ["Mo", 0.5187, 0.8217, 0.0694], ["S", 0.1828, 0.4865, 0.0054], ["S", 0.1836, 0.4877, 0.132], ["Mo", 0.5181, 0.323, 0.0706], ["S", 0.1876, 0.9893, 0.0076], ["S", 0.185, 0.9899, 0.1333], ["Mo", 0.685, 0.6549, 0.0706], ["S", 0.3517, 0.3212, 0.0063], ["S", 0.3504, 0.3247, 0.1327], ["Mo", 0.8518, 0.9895, 0.07], ["S", 0.5202, 0.6557, 0.0066], ["S", 0.5165, 0.6549, 0.1329], ["Mo", 0.6851, 0.1561, 0.0706], ["S", 0.3516, 0.8223, 0.0062], ["S", 0.3481, 0.8181, 0.1312], ["Mo", 0.8511, 0.4882, 0.0705], ["S", 0.5186, 0.1565, 0.0074], ["S", 0.5173, 0.1552, 0.1338], ["Mo", 0.019, 0.822, 0.0699], ["S", 0.6859, 0.4889, 0.0077], ["S", 0.685, 0.4891, 0.1341], ["Mo", 0.0166, 0.3213, 0.0696], ["S", 0.6855, 0.9903, 0.0069], ["S", 0.6845, 0.9888, 0.1333], ["Ti", 0.4355, 0.07, 0.5977], ["O", 0.4668, 0.1815, 0.539], ["O", 0.5438, 0.4579, 0.9017], ["Ti", 0.7793, 0.6415, 0.8036], ["Ti", 0.2134, 0.2554, 0.8041], ["O", 0.4788, 0.4385, 0.6801], ["Ti", 0.1083, 0.7272, 0.7879], ["Ti", 0.072, 0.8767, 0.5802], ["O", 0.7145, 0.4653, 0.2795], ["O", 0.1699, 0.6129, 0.2455], ["Ti", 0.2421, 0.789, 0.6759], ["O", 0.1499, 0.6221, 0.6339], ["Ti", 0.0821, 0.341, 0.4254], ["O", 0.4403, 0.3851, 0.3319], ["O", 0.6357, 0.4632, 0.5681], ["O", 0.7522, 0.5407, 0.7435], ["Ti", 0.9875, 0.5778, 0.5143], ["O", 0.4281, 0.8742, 0.6751], ["O", 0.9692, 0.7808, 0.7758], ["O", 0.466, 0.6063, 0.4048], ["O", 0.1281, 0.4731, 0.3588], ["O", 0.4499, 0.9182, 0.2449], ["O", 0.6032, 0.1217, 0.6322], ["O", 0.4483, 0.0162, 0.4603], ["O", 0.2733, 0.702, 0.4202], ["O", 0.2475, 0.9047, 0.6108], ["O", 0.9133, 0.2297, 0.4027], ["O", 0.4019, 0.3224, 0.7894], ["O", 0.2125, 0.6664, 0.7379], ["O", 0.2337, 0.3217, 0.4058], ["O", 0.6796, 0.2378, 0.372], ["O", 0.9109, 0.9782, 0.719], ["O", 0.335, 0.5382, 0.5119], ["O", 0.1628, 0.1692, 0.5996], ["O", 0.8384, 0.8134, 0.8525], ["Ti", 0.4201, 0.4045, 0.4023], ["Ti", 0.1035, 0.6229, 0.3957], ["O", 0.5884, 0.2709, 0.7315], ["O", 0.2807, 0.2355, 0.4964], ["Ti", 0.0461, 0.9101, 0.8576], ["O", 0.2281, 0.9259, 0.261], ["O", 0.1259, 0.0529, 0.8036], ["O", 0.0396, 0.2541, 0.5027], ["O", 0.7161, 0.9281, 0.6434], ["Ti", 0.0227, 0.8653, 0.4392], ["O", 0.1524, 0.9547, 0.5134], ["O", 0.0252, 0.8791, 0.6601], ["Ti", 0.9927, 0.4146, 0.6291], ["Al", 0.79, 0.8699, 0.5266], ["O", 0.4457, 0.687, 0.6091], ["O", 0.7217, 0.1861, 0.4846], ["Ti", 0.1652, 0.9665, 0.3357], ["O", 0.0664, 0.372, 0.6957], ["O", 0.8443, 0.4052, 0.6643], ["O", 0.9069, 0.2156, 0.6111], ["O", 0.1579, 0.4234, 0.5892], ["O", 0.4246, 0.6262, 0.8837], ["Ti", 0.1323, 0.4765, 0.7631], ["Ti", 0.4196, 0.0885, 0.2589], ["O", 0.2776, 0.4694, 0.7887], ["Ti", 0.779, 0.3607, 0.3089], ["O", 0.1574, 0.7566, 0.3388], ["Ti", 0.2128, 0.3003, 0.5483], ["Ti", 0.5974, 0.373, 0.5009], ["Ti", 0.0852, 0.9719, 0.7287], ["O", 0.9661, 0.6974, 0.5613], ["O", 0.3851, 0.2218, 0.2404], ["O", 0.6268, 0.1851, 0.2658], ["Ti", 0.1124, 0.4456, 0.2844], ["O", 0.9187, 0.4088, 0.555], ["Ti", 0.962, 0.1775, 0.7216], ["O", 0.5376, 0.9449, 0.3735], ["O", 0.3863, 0.7185, 0.3203], ["O", 0.5872, 0.5742, 0.8005], ["O", 0.064, 0.9871, 0.9167], ["Ti", 0.5445, 0.879, 0.6212], ["O", 0.7487, 0.0057, 0.5297], ["Ti", 0.3079, 0.2652, 0.6526], ["Ti", 0.3233, 0.1009, 0.4761], ["O", 0.5406, 0.8221, 0.4635], ["Al", 0.4445, 0.7621, 0.3942], ["Ti", 0.2667, 0.6037, 0.5731], ["O", 0.167, 0.1171, 0.3133], ["O", 0.9224, 0.355, 0.2733], ["O", 0.3842, 0.1612, 0.6491], ["O", 0.2032, 0.8884, 0.7305], ["O", 0.7741, 0.4447, 0.4752], ["O", 0.1582, 0.8184, 0.8501], ["O", 0.6365, 0.7034, 0.5416], ["O", 0.2093, 0.3646, 0.2641], ["Ti", 0.8381, 0.8615, 0.6524], ["Ti", 0.2644, 0.7762, 0.2788], ["O", 0.0326, 0.5359, 0.806], ["Ti", 0.8192, 0.333, 0.4259], ["O", 0.2141, 0.0099, 0.4138], ["O", 0.9095, 0.9077, 0.5804], ["O", 0.3894, 0.0731, 0.3335], ["Ti", 0.5046, 0.64, 0.4821], ["Al", 0.298, 0.2789, 0.2867], ["O", 0.4735, 0.2562, 0.4327], ["O", 0.4868, 0.9374, 0.5593], ["O", 0.0318, 0.2504, 0.7864], ["Ti", 0.7018, 0.2396, 0.6898], ["O", 0.1722, 0.1743, 0.7109], ["O", 0.8073, 0.5394, 0.8557], ["Ti", 0.4344, 0.4807, 0.8533], ["O", 0.38, 0.4011, 0.5913], ["O", 0.5484, 0.4931, 0.4686], ["O", 0.0177, 0.4623, 0.453], ["O", 0.7929, 0.1621, 0.7257], ["O", 0.0173, 0.6942, 0.4475], ["Ti", 0.5676, 0.5574, 0.6041], ["O", 0.8859, 0.4704, 0.3683], ["O", 0.7107, 0.6785, 0.6502], ["O", 0.172, 0.6576, 0.5278], ["Ti", 0.507, 0.0818, 0.3898], ["Ti", 0.5584, 0.4211, 0.7428], ["O", 0.2552, 0.315, 0.8706], ["Al", 0.5864, 0.9915, 0.4955], ["Ti", 0.8728, 0.2087, 0.5389], ["O", 0.991, 0.862, 0.3664], ["O", 0.8748, 0.8636, 0.4684], ["H", 0.6286, 0.4601, 0.2927], ["H", 0.6526, 0.113, 0.2651], ["H", 0.4722, 0.8981, 0.2091], ["H", 0.4655, 0.742, 0.2971], ["H", 0.3637, 0.6571, 0.869], ["H", 0.6321, 0.462, 0.8933], ["H", 0.7871, 0.8178, 0.8834], ["H", 0.8625, 0.4964, 0.8451]]}, "structure_after_r2scan": {"lattice_angstrom": [[11.0, 0.0, 0.0], [-5.5, 9.526, 0.0], [0.0, 0.0, 24.565]], "sites_fractional": [["Mo", 0.1188, 0.5852, 0.0747], ["S", 0.7849, 0.252, 0.0116], ["S", 0.7879, 0.2526, 0.1389], ["Mo", 0.2853, 0.9187, 0.0756], ["S", 0.9517, 0.5847, 0.0115], ["S", 0.9534, 0.5856, 0.1392], ["Mo", 0.1192, 0.0853, 0.0739], ["S", 0.7863, 0.7516, 0.0112], ["S", 0.7862, 0.7523, 0.1385], ["Mo", 0.2855, 0.4193, 0.0743], ["S", 0.9529, 0.0853, 0.0104], ["S", 0.9539, 0.0858, 0.1381], ["Mo", 0.4529, 0.7521, 0.0748], ["S", 0.1187, 0.419, 0.0107], ["S", 0.1185, 0.4183, 0.138], ["Mo", 0.452, 0.2538, 0.0753], ["S", 0.1196, 0.9163, 0.0121], ["S", 0.1179, 0.9193, 0.1385], ["Mo", 0.6192, 0.5856, 0.0751], ["S", 0.2865, 0.2528, 0.0105], ["S", 0.2831, 0.2528, 0.1374], ["Mo", 0.7872, 0.9192, 0.0746], ["S", 0.4535, 0.586, 0.0112], ["S", 0.4516, 0.5849, 0.1387], ["Mo", 0.6199, 0.0863, 0.0758], ["S", 0.2861, 0.7529, 0.0112], ["S", 0.2855, 0.7515, 0.1376], ["Mo", 0.786, 0.4187, 0.0757], ["S", 0.4525, 0.0861, 0.0123], ["S", 0.452, 0.0879, 0.1391], ["Mo", 0.9526, 0.7514, 0.0753], ["S", 0.6201, 0.4187, 0.0122], ["S", 0.6191, 0.4198, 0.139], ["Mo", 0.9525, 0.2517, 0.0745], ["S", 0.6197, 0.92, 0.0115], ["S", 0.6212, 0.9184, 0.1382], ["Ti", 0.4553, 0.0885, 0.598], ["O", 0.4811, 0.1954, 0.5381], ["O", 0.5669, 0.4954, 0.8997], ["Ti", 0.7997, 0.6738, 0.8027], ["Ti", 0.2346, 0.2844, 0.8036], ["O", 0.5006, 0.4602, 0.6775], ["Ti", 0.1257, 0.7509, 0.7845], ["Ti", 0.0873, 0.8955, 0.5785], ["O", 0.7303, 0.4827, 0.2784], ["O", 0.1825, 0.6194, 0.2474], ["Ti", 0.26, 0.8119, 0.6732], ["O", 0.1656, 0.6415, 0.6318], ["Ti", 0.0966, 0.3566, 0.4246], ["O", 0.4562, 0.3995, 0.3327], ["O", 0.653, 0.4782, 0.5677], ["O", 0.7747, 0.571, 0.7429], ["Ti", 0.0027, 0.5978, 0.5121], ["O", 0.4487, 0.9059, 0.6692], ["O", 0.9899, 0.809, 0.773], ["O", 0.4831, 0.6203, 0.4044], ["O", 0.1432, 0.4867, 0.358], ["O", 0.4583, 0.9268, 0.2403], ["O", 0.6295, 0.1635, 0.6284], ["O", 0.4626, 0.0302, 0.4582], ["O", 0.2931, 0.7169, 0.4202], ["O", 0.2622, 0.922, 0.6081], ["O", 0.9271, 0.2442, 0.4029], ["O", 0.4242, 0.3541, 0.7888], ["O", 0.2315, 0.6902, 0.7345], ["O", 0.2481, 0.336, 0.4055], ["O", 0.6953, 0.2541, 0.3702], ["O", 0.9311, 0.0032, 0.7165], ["O", 0.3508, 0.5553, 0.5103], ["O", 0.1805, 0.1861, 0.5973], ["O", 0.8682, 0.8477, 0.8529], ["Ti", 0.4347, 0.4137, 0.4034], ["Ti", 0.1251, 0.6404, 0.3943], ["O", 0.6088, 0.3, 0.7308], ["O", 0.2988, 0.2522, 0.4948], ["Ti", 0.0754, 0.9416, 0.8567], ["O", 0.2472, 0.9384, 0.2591], ["O", 0.1492, 0.0805, 0.8002], ["O", 0.0566, 0.2736, 0.5025], ["O", 0.7348, 0.9508, 0.6412], ["Ti", 0.0395, 0.8821, 0.4359], ["O", 0.1684, 0.9719, 0.5114], ["O", 0.0418, 0.9002, 0.6577], ["Ti", 0.011, 0.4393, 0.6272], ["Al", 0.8069, 0.8884, 0.5241], ["O", 0.4609, 0.6983, 0.6088], ["O", 0.7341, 0.2054, 0.4835], ["Ti", 0.1848, 0.9788, 0.3328], ["O", 0.084, 0.395, 0.6936], ["O", 0.8653, 0.4326, 0.664], ["O", 0.9244, 0.2362, 0.6101], ["O", 0.1757, 0.4418, 0.5885], ["O", 0.4443, 0.6588, 0.8801], ["Ti", 0.1498, 0.4997, 0.7608], ["Ti", 0.4348, 0.1004, 0.254], ["O", 0.2978, 0.4963, 0.7859], ["Ti", 0.7923, 0.3748, 0.3075], ["O", 0.1834, 0.7759, 0.3381], ["Ti", 0.2305, 0.3181, 0.5464], ["Ti", 0.6144, 0.3865, 0.5005], ["Ti", 0.1055, 0.998, 0.7271], ["O", 0.9803, 0.7153, 0.5595], ["O", 0.4076, 0.241, 0.2414], ["O", 0.6405, 0.1991, 0.2639], ["Ti", 0.1213, 0.4511, 0.2839], ["O", 0.9357, 0.4276, 0.5535], ["Ti", 0.9797, 0.2017, 0.7196], ["O", 0.5526, 0.9594, 0.3715], ["O", 0.4053, 0.7285, 0.3196], ["O", 0.6085, 0.6077, 0.7977], ["O", 0.1158, 0.0328, 0.9127], ["Ti", 0.5611, 0.889, 0.6186], ["O", 0.7673, 0.0253, 0.5269], ["Ti", 0.3264, 0.2846, 0.6505], ["Ti", 0.3369, 0.113, 0.475], ["O", 0.5602, 0.8399, 0.4619], ["Al", 0.465, 0.7782, 0.3929], ["Ti", 0.2831, 0.6202, 0.5706], ["O", 0.1839, 0.1292, 0.3119], ["O", 0.931, 0.3579, 0.2737], ["O", 0.3985, 0.1765, 0.6491], ["O", 0.2213, 0.912, 0.7267], ["O", 0.7921, 0.465, 0.4736], ["O", 0.1809, 0.8429, 0.846], ["O", 0.654, 0.7225, 0.5399], ["O", 0.2283, 0.3797, 0.2655], ["Ti", 0.8575, 0.8835, 0.6506], ["Ti", 0.2867, 0.7868, 0.2771], ["O", 0.0496, 0.5597, 0.8026], ["Ti", 0.8358, 0.352, 0.4244], ["O", 0.2302, 0.0255, 0.4119], ["O", 0.9259, 0.9275, 0.5782], ["O", 0.4057, 0.0862, 0.3312], ["Ti", 0.522, 0.656, 0.4805], ["Al", 0.3156, 0.292, 0.287], ["O", 0.491, 0.2715, 0.432], ["O", 0.5082, 0.9565, 0.5586], ["O", 0.0521, 0.2756, 0.7842], ["Ti", 0.7215, 0.2675, 0.6887], ["O", 0.1908, 0.1982, 0.7079], ["O", 0.829, 0.572, 0.8543], ["Ti", 0.4554, 0.5133, 0.8513], ["O", 0.397, 0.4187, 0.5893], ["O", 0.5625, 0.5059, 0.4694], ["O", 0.0336, 0.4792, 0.4516], ["O", 0.8105, 0.1863, 0.7238], ["O", 0.0375, 0.7125, 0.4452], ["Ti", 0.5857, 0.5735, 0.6039], ["O", 0.9023, 0.4858, 0.3665], ["O", 0.729, 0.7005, 0.6485], ["O", 0.1869, 0.6743, 0.5261], ["Ti", 0.5219, 0.0964, 0.3871], ["Ti", 0.5809, 0.4511, 0.742], ["O", 0.2758, 0.347, 0.8693], ["Al", 0.6038, 0.01, 0.4936], ["Ti", 0.889, 0.2277, 0.5386], ["O", 0.0086, 0.8731, 0.3636], ["O", 0.8919, 0.8815, 0.4659], ["H", 0.6412, 0.4728, 0.2905], ["H", 0.6754, 0.1341, 0.2626], ["H", 0.5274, 0.9085, 0.2234], ["H", 0.4165, 0.6526, 0.3056], ["H", 0.3847, 0.6939, 0.8678], ["H", 0.6556, 0.4975, 0.8948], ["H", 0.8141, 0.8545, 0.8824], ["H", 0.8806, 0.5246, 0.8445]]}, "definitions": "The barrier for holes is the channel's valence edge less the insulator's, and that for electrons is the insulator's conduction edge less the channel's. By our own rule, the glass's valence edge passes over one filled level for every 20 anions, which in oxides usually puts it 0.2 to 0.7 eV under the highest, and with nitrogen can put it further. Its conduction edge passes over up to as many empty levels that are spread over fewer than ten atoms.", "run_times": ["r²SCAN and HSE06 on the channel in our DFT code, 2 runs (3 to 12 atoms): 8 to 30 s each on 16 vCPUs (AMD EPYC, Intel Xeon).", "melt, quench and vibrations of the glass with PET-MAD, 6 runs (106 atoms): 2,330 to 3,290 s each on 4 vCPUs (AMD EPYC).", "r²SCAN relaxation of the glass in our DFT code, 6 runs (106 atoms): 191 to 702 s each on 16 vCPUs (AMD EPYC, Intel Xeon).", "levels of the glass in our DFT code, once with HSE06 and twice with dielectric-dependent PBE0, 6 runs (106 atoms): 245 to 395 s each on 16 vCPUs (AMD EPYC).", "melt and quench of the film with PET-MAD, 16 runs (130 atoms): 1,498 to 1,637 s each on 4 vCPUs (AMD EPYC).", "relaxation of the sheet on the film with PET-MAD and D3, 16 runs (166 atoms): 417 to 901 s each on 4 vCPUs (AMD EPYC).", "r²SCAN+rVV10 relaxation of the stack in our DFT code, 16 runs (166 atoms): 62 to 197 s each on 16 vCPUs (AMD EPYC, Intel Xeon)."]}